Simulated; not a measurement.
{"fragment": "CH2CN", "formula": "C2H2N", "covered_by": "Si*, 18 in the cell, or 15.6 a nm²", "face": "NiSi₂(111)", "about": "Part of a network of reactions for the thermal atomic layer deposition of NiSi2 on itself. The slab was cut from the crystal at rev-vdW-DF2's lattice (a = 5.437 Å), and is 10.9 Å thick, with its lowest 50% of atoms held and Si outermost. In rev-vdW-DF2 it had the lowest surface energy of 18 endings of 9 low-index faces that aren't polar, each in its smallest cell, at chemical potentials midway between those of the film's equilibria with its two neighbouring solids. In rev-vdW-DF2's tests of this slab with Cl, CO and an adatom, a finer k-mesh than the energies' moved an energy of adsorption by up to 0.02 eV (2.5%), a wider cell (where the site was the same) by 0.009 eV (1.1%), and more held layers by 0.01 eV (1.2%), where the percentages are of those energies' mean size.", "method": "Plane-wave PAW DFT in our DFT code. rev-vdW-DF2 made the structures and vibrations, from starts that learned potentials proposed, and r²SCAN+rVV10, optB88-vdW and RPBE are single points on those structures. optB88-vdW is close kin to rev-vdW-DF2, so their agreement shows little. RPBE has no dispersion, so it binds large fragments too weakly, to the slab and to each other. A star marks what is adsorbed. Energies are electronic, with no zero-point energy unless they say so. PET-MAD ran with D3 dispersion. The slab is Ni36Si72, with its lowest 54 atoms held, in a cell of 1.15 nm² by 30 Å, with a dipole correction. Its k-mesh is 2×2 shifted for structures and 3×3 shifted for energies, which are extrapolated from a Gaussian smearing of 0.2 eV. Each energy had a search for lower electronic states. rev-vdW-DF2's also tested for a magnet, and the other methods have spin only where it found one. In a bond or a structure the slab's atoms are marked (s) and the layer's (l), and z is from the slab's highest atom under the layer alone. Atoms count as bonded within 1.22 times the sum of their covalent radii plus 0.1 Å, and hollows of different stacking aren't told apart. Wavenumbers are with the slab held still, so by the reduced mass the stretch of a bond to one of its atoms is too low, by up to about half where that atom is much the lighter. The layer is held still too, so the stretch of a heavy atom's bond to one of its light atoms can be several times too low. The layer serves as the surface. Its atoms stay near their places in the lowest arrangement found in which all touch the slab, and none of the slab's moves by over about 1.8 Å. Each energy is taken against that layer alone. Whatever the equation names is added to the whole layer. Whether such a layer would form, or last at a process's temperature, isn't tested here.", "the_layer_alone_in_rev-vdW-DF2": {"copies_by_their_bonds": {"Si to 1 Ni and 3 Si": 9, "Si to 1 Si": 9}, "contacts_of_bonding_length_between_copies": {"Si–Si": 27}}, "known_errors": ["Against 9 binding energies of H, O and small molecules on Ru, Rh and Ir, derived from measurements, the mean absolute error was 0.33 eV (29% of the mean size) in rev-vdW-DF2, 0.49 (43%) in r²SCAN+rVV10, 0.33 (29%) in optB88-vdW and 0.29 (25%) in RPBE. In rev-vdW-DF2, all of them were too strong. RPBE's error is mostly that of NH₃ and two alkanes, which it binds too weakly or not at all. In rev-vdW-DF2, 7 differences between them of over 0.2 eV (0.61 on average) were 25% off, and 100% had the right sign. So rev-vdW-DF2 missed our pass mark (0.2 eV and 25%, with differences under 50% off and 85% right in sign). Trends between faces are barely tested. No measured case had a halogen, a precursor or a large ligand, or was on Mo or a compound.", "That check is of clean faces. Among spectators only two values were checked, water's binding among O on Ru and CO's barrier to burning among O on Rh (with 0.44 of a layer, against the measured 0.5), and the mean absolute error was 0.18 eV (20% of the mean size) in rev-vdW-DF2, 0.33 (37%) in r²SCAN+rVV10, 0.18 (21%) in optB88-vdW and 0.27 (30%) in RPBE. These are too few for a pass.", "A lower arrangement may exist. A fragment that is no step's reactant has seldom had such a start.", "Of 161 random states and tops on covered faces, a search twice as long from another seed found one lower by over 0.1 eV for 29 (18%), by 1.12 eV at most, and only a higher one for 25. It found one for 1 of the 2 that had none.", "In 14 random cases with no spin in the narrower cells, VASP's r²SCAN+rVV10 gave the saddles' heights over their two ends within 0.008 eV of this program's on average (1.0% of their mean size), and 0.04 eV at worst."], "search": "The learned potential PET-MAD relaxed 112 starts, and then 64 changes to the lowest. Another learned potential relaxed the lowest again, with more starts. DFT relaxed 2 of the proposed structures.", "reaction": "2 CH4(g) + NH3(g) → CH2CN* + 4.5 H2(g)", "its_energy_eV": {"covered": {"rev-vdW-DF2": 2.79, "r²SCAN+rVV10": 3.12, "optB88-vdW": 2.44, "RPBE": 3.33, "range": "0.89 eV, 30% of their mean size (0.68 eV without RPBE)", "signs": "agree"}, "clean": {"rev-vdW-DF2": 2.98, "r²SCAN+rVV10": 3.31, "optB88-vdW": 2.85, "RPBE": 3.69}}, "rise_from_the_clean_face_eV": {"rev-vdW-DF2": -0.2, "r²SCAN+rVV10": -0.19, "optB88-vdW": -0.42, "RPBE": -0.36, "range": "0.23 eV, 79% of their mean size (0.23 eV without RPBE)", "signs": "agree"}, "in_rev-vdW-DF2": {"bonded": "C to 1 Si", "bonded_on_the_clean_face": "C to 1 Si; N to 1 Si", "bonds_to_the_slab_Å": {"C1–Si(l)": [1.94]}, "own_bonds_Å": {"C1–H2": 1.1, "C1–H3": 1.1, "C1–C4": 1.45, "C4–N5": 1.16}, "bader_charge_e": -0.69, "bader_charges_e": {"C1": -0.52, "H2": 0.07, "H3": 0.07, "C4": 0.85, "N5": -1.15}, "work_function_eV": {"the_layer_alone": 4.77, "with_it": 4.66}, "structure_Å": "C1 0.00 0.00 4.94; H2 0.02 -1.03 5.33; H3 -0.90 0.50 5.33; C4 1.19 0.72 5.34; N5 2.16 1.32 5.56; Si(l) -0.07 -0.05 3.01"}, "doubts": ["Some of these results are doubtful; see the notes after them."], "notes_on_the_results": {"doubts": ["CH2CN* moves an atom of the slab or the layer by 1.34 Å, so it doesn't simply lie on the face as that was cut."]}, "run_times": ["a search for a fragment's layers with the learned potential PET-MAD (129 atoms): 3,088 s on 16 vCPUs (AMD EPYC).", "anneals by molecular dynamics, and relaxations with a learned potential, and not DFT (126 atoms): 99 s on one shared H100.", "relaxations with a learned potential, and not DFT, 2 runs (126 to 131 atoms): 1 to 22 s each on one shared H100.", "rev-vdW-DF2 relaxation of a slab in our DFT code, 4 runs (126 to 131 atoms): 64 to 363 s each on 16 vCPUs (AMD EPYC, Intel Xeon).", "rev-vdW-DF2 single point on a slab in our DFT code, with a search for lower electronic states, 4 runs (126 to 131 atoms): 62 to 525 s each on 16 vCPUs (AMD EPYC, Intel Xeon).", "a search for a fragment's poses with the learned potential PET-MAD (131 atoms): 1,237 s on 16 vCPUs (Intel Xeon).", "r²SCAN+rVV10 single point on a slab in our DFT code, with a search for lower electronic states, 2 runs (126 to 131 atoms): 443 to 757 s each on 16 vCPUs (Intel Xeon).", "optB88-vdW single point on a slab in our DFT code, with a search for lower electronic states, 2 runs (126 to 131 atoms): 94 to 143 s each on 16 vCPUs (AMD EPYC, Intel Xeon).", "RPBE single point on a slab in our DFT code, with a search for lower electronic states, 2 runs (126 to 131 atoms): 53 to 55 s each on 16 vCPUs (AMD EPYC).", "rev-vdW-DF2 force constants of an adsorbate by finite differences in our DFT code (131 atoms): 1,286 s on 16 vCPUs (Intel Xeon)."]}